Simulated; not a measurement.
{"formula": "Na2SrNp2O7", "space_group": "I4/mmm", "property": "magnetic ground state among collinear orders", "method": {"name": "r²SCAN", "program": "dft", "known_error": "On compounds of Ce, Yb and the actinides in our tests, it told rightly whether a magnet has a net moment or is an antiferromagnet in 29 of 41, and gave moments to 30 of 43 that have no magnetic order."}, "notes": ["The moments are spins alone, and a site's is that within a sphere whose radius is about 0.4 of its atom's shortest bond.", "A label such as O2 counts that element's sites, in the structure's order.", "The values with spin–orbit coupling rest on a further run, with no atom moved and the spins started along c. All the others leave it out. A small change in an actinide's spin doesn't show that the coupling matters little.", "A partly filled 5f shell has several states in r²SCAN, and a calculation can end in one that is up to 0.1 eV per atom above the lowest, with another gap and another ranking of the magnetic orders.", "The moments on neptunium are the spins alone, without the orbital moment, which opposes the spin and is usually as large or larger. The real moments on neptunium, and their order, may be quite different, or they may vanish.", "r²SCAN puts the filled 5f levels of neptunium too high and the empty ones too low, so the real gap may be much wider than r²SCAN's, as it was by 1.5 to 2 eV in our tests of three dioxides.", "With spin–orbit coupling a gap in r²SCAN is usually too narrow, so it needn't be nearer the real one than the gap without."], "caution": "Some of these results are doubtful; see the notes after them.", "structure": {"cell": {"a": 4.33, "c": 19.683}, "sites": [["Na", "4d", 0, 0.5, 0.25], ["Sr", "2a", 0, 0, 0], ["Np", "4e", 0, 0, 0.3929], ["O", "2b", 0, 0, 0.5], ["O", "4e", 0, 0, 0.2912], ["O", "8g", 0, 0.5, 0.0936]], "relaxed_in": "r²SCAN", "starting_structure": "a calculated one from the Alexandria database"}, "values": {"magnetic_order": "antiferromagnetic", "kind_of_order_is_decided_in_this_method": true, "net_moment_μB_per_formula_unit": 0.0, "site_moments_μB": {"Np": [1.74, -1.74], "O2": [0.08, -0.08], "O3": [0.05, -0.05, 0.02, -0.02]}, "with_spin_orbit": {"sizes_of_spin_moments_μB": {"Np": 1.63}}, "without_it_on_the_same_k_points": {"sizes_of_spin_moments_μB": {"Np": 1.74}}, "list_of_orders_from_another_structure_or_filling": [{"order": "spins opposed in none of the Np–Np pairs at 4.22 Å, half at 4.32 Å and half at 6.39 Å", "energy_meV_per_magnetic_atom": -91}, {"order": "spins opposed in all of the Np–Np pairs at 4.22 Å, none at 4.32 Å and none at 6.39 Å", "energy_meV_per_magnetic_atom": -17.9}, {"order": "the ground state's order (spins opposed in all of the Np–Np pairs at 4.22 Å, none at 4.32 Å and all at 6.39 Å)", "energy_meV_per_magnetic_atom": -17.5}, {"order": "spins opposed in all of the Np–Np pairs at 4.22 Å, half at 4.32 Å and half at 6.39 Å", "energy_meV_per_magnetic_atom": -12.7}, {"order": "spins opposed in all of the Np–Np pairs at 4.22 Å, all at 4.32 Å and half at 6.39 Å", "energy_meV_per_magnetic_atom": -8.0}, {"order": "parallel spins", "energy_meV_per_magnetic_atom": 0}]}, "ground_state": {"method": "r²SCAN", "program": "dft", "energy_above_hull_meV_per_atom": 90}, "notes_on_the_results": {"notes": ["By their coarse meshes of k-points, the list's energies can be several meV off.", "Spins are opposed in all of the Np–Np pairs at 4.21 Å and in none at 4.33 Å. The spins form alternating (001) layers, 4.2 to 5.6 Å apart. The pairs that O bridges at over 140° are Np–O–Np at 4.21 Å (180°), all opposed; and Np–O–Np at 4.33 Å (166°), all parallel.", "This is the lowest state found from nine collinear starts. The list's distances and energies, per Np, are from rougher runs with fewer k-points, on the structure to which parallel spins first relaxed. With the two compared states relaxed and with the full k-points, this state lies 8.6 meV per Np below parallel spins. The order that is lowest in the list ends 15.3 meV per Np above this one. The list leaves out further states, from +0.3 up. In the list, the state at 0 is a metal.", "Parallel spins gain 109 meV per Np by a distortion that changes the crystal's symmetry, to which an opposed order led, and the comparison allows for that. Much of that gain may come from another filling of the f orbitals, and not from the atoms' moves.", "A distortion to a lower symmetry strains the crystal by up to 0.8% and shifts atoms by up to 0.03 Å, which is averaged out in the structure that is given. Before that averaging, Np has 6 O at 2.00 to 2.19 Å.", "The list is from before parallel spins gained 109 meV per Np, so its differences hold much of that gain, and aren't couplings of the spins."]}}